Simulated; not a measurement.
{"formula": "Sr3O(CO4)", "space_group": "I4/mcm", "property": "point defect", "of": {"defect": "Y on Sr's site", "site": ["Sr", "8h", 0.1814, 0.6814, 0]}, "method": {"name": "HSE06 supercell at one k-point, with the atoms held where r²SCAN left them after a search in PBEsol, and corrected for its size", "program": "VASP 6.6.1, with our DFT code for the band gap and the permittivities, and pydefect 0.10.1 for the correction"}, "notes": ["Charges from +1 to −1 were calculated, in a supercell of 72 atoms whose images lie 9.6 Å apart. There, at one mean-value k-point, away from Γ, VASP relaxed twelve defect structures with PBEsol, and then, with r²SCAN, the best at each charge that the defect held. A relaxation stops, often at its first step in the second functional, once it is predicted to gain under 4 meV more in the first or 8 meV in the second, and that gain is counted. One that runs out of steps may have up to 50 meV left. The size correction (after Kumagai and Oba) uses a static permittivity of 13.6 to 17.1 by axis. Of two sites it is on the one that is lowest at a charge of +1, by 0.22 eV in PBEsol. Its other charges were started only there, and on another site its levels may differ.", "Only the nearest neighbours are listed, so longer bonds may be left out.", "The remaining notes are on the crystal's structure and ground state.", "The gap in r²SCAN is typically 20 to 30% too narrow, by our tests."], "caution": "Some of these results are doubtful; see the notes after them.", "structure": {"cell": {"a": 6.816, "c": 10.023}, "sites": [["Sr", "4a", 0, 0, 0.25], ["Sr", "8h", 0.1814, 0.6814, 0], ["C", "4b", 0, 0.5, 0.25], ["O", "4c", 0, 0, 0], ["O", "16l", 0.1182, 0.6182, 0.3328]], "relaxed_in": "r²SCAN", "starting_structure": "a guess, made by putting other elements into a known structure and scaling its cell"}, "values": {"host_band_gap_eV": 6.58, "stable_charges": [1, 0, -1], "transition_levels": [{"charges": "+1/0", "above_valence_band_eV": 5.44, "below_conduction_band_eV": 1.15}, {"charges": "0/-1", "above_valence_band_eV": 6.29, "below_conduction_band_eV": 0.29}]}, "ground_state": {"method": "r²SCAN", "program": "our DFT code", "energy_above_hull_meV_per_atom": 71, "magnetic_order": "none"}, "notes_on_the_results": {"notes": ["VASP then ran HSE06 on three of the defect's structures and on the perfect cell, with the atoms held. Those are the states that were stable in r²SCAN or might become so, and the hybrid hasn't tested any other charge. The valence-band top is the perfect cell's highest level, moved by r²SCAN's step from its k-point to the true top, and the gap of 6.6 eV is HSE06's by our DFT code.", "As the Fermi level rises through the gap, the defect's charge goes from +1 to 0, then −1. (+1/0) lies 5.44 eV above the valence-band top and 1.15 eV below the conduction-band bottom. (0/−1) lies 6.29 eV above the valence-band top and 0.29 eV below the conduction-band bottom.", "Counting from the valence-band top, the study from r²SCAN's energies, in the same gap, has (+1/0) at 5.38 eV; (0/−1) at 6.21 eV.", "At a charge of +1, it has 8 O at 2.35 to 2.48 Å, where Sr had 8 O at 2.50 to 2.68 Å. At a charge of 0, with one unpaired electron and 82% of the atoms' spin on one Y, it has 8 O at 2.35 to 2.64 Å, where Sr had 8 O at 2.50 to 2.68 Å. At a charge of −1, it has 8 O at 2.35 to 2.72 Å, where Sr had 8 O at 2.50 to 2.68 Å.", "In the study in r²SCAN, the last electron at a charge of −1 is bound hardly more deeply, if at all, than one that traps itself in the perfect crystal, which gains 0.38 eV with its self-interaction avoided. So it may belong or pass to the host, and that charge may not be stable. HSE06 often makes so wide a gap too narrow, by a few tenths of an eV or, in the widest, by over 2 eV, so levels may lie further from one edge or both than is given, and one just inside the true gap may be missed."], "on_the_method": {"known_error": "Twenty donors' levels were 0.13 eV from measured ones on average, but the eight deeper than 0.1 eV were 0.3 off and the worst 1.2."}}, "run_times": {"this_property": ["Our DFT code, r²SCAN single point (18 atoms, 75 k-points): 6 s on 4 vCPUs (Intel Xeon).", "Our DFT code, HSE06 single point with band energies (18 atoms, 3×3×3 k-mesh, bands at 2 k-points): 27 s on 16 vCPUs (AMD EPYC).", "Our DFT code, r²SCAN single point with band energies (18 atoms, 75 k-points, bands at 4 k-points): 13 s on 4 vCPUs (Intel Xeon).", "Our DFT code, r²SCAN DFPT Γ-point phonons, permittivity and Born charges with their ground state (18 atoms, 75 k-points, further k-points of its own for the field's response): 41 s on 16 vCPUs (Intel Xeon).", "pydefect, finite-size charge corrections, 13 runs: 2 to 3 s each on 4 vCPUs, summing to 33 s.", "Its runs, timed or not, include those on the perfect crystal, and the semilocal search for the defect's structures."]}}